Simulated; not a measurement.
{"formula": "La5O4(TeO3)2Cl3", "space_group": "C2/m", "property": "spin–orbit splittings at the band edges", "method": {"name": "r²SCAN with spin–orbit coupling", "program": "dft", "known_error": "In our tests on 11 semiconductors with no atom heavier than tellurium, r²SCAN's split-off energies were typically 5% under the measured ones (in Carrier and Wei, arXiv:cond-mat/0403409), while its gaps are usually too narrow, and its spin splittings have had only one test against measurement (Sakano et al., arXiv:1205.3005)."}, "notes": ["The bands, and so the gap, were made self-consistent with spin–orbit coupling, with no atom moved.", "The crystal has an inversion, which with time reversal keeps every level twofold, so no band's spins are split.", "Coordinates of k are in the reciprocal axes of the conventional cell.", "The remaining notes are on the crystal's structure and ground state.", "The gap in r²SCAN is typically 20 to 30% too narrow, by our tests."], "structure": {"cell": {"a": 13.062, "b": 5.733, "c": 10.288, "beta": 91.55}, "sites": [["La", "2a", 0, 0, 0], ["La", "4i", 0.2925, 0, 0.1074], ["La", "4i", 0.3927, 0, 0.7646], ["Te", "4i", 0.0804, 0, 0.675], ["Cl", "2d", 0, 0.5, 0.5], ["Cl", "4i", 0.1647, 0, 0.3539], ["O", "4i", 0.2167, 0, 0.727], ["O", "8j", 0.0468, 0.2401, 0.7933], ["O", "8j", 0.147, 0.254, 0.058]], "relaxed_in": "r²SCAN", "starting_structure": "a guess, made by putting other elements into another crystal's structure, and relaxing or resizing it with learned potentials"}, "values": {"r²SCAN_gap_without_the_coupling_eV": 3.95, "r²SCAN_gap_with_the_coupling_eV": 3.92, "valence_top_at": "zone-boundary point k = (1, 0, −0.5)", "conduction_bottom_at": "near k = (0.15, 0.52, 0.48)", "valence_spin_splitting_meV": 0, "valence_spin_splitting_coefficient_α_eV_Å": 0, "conduction_spin_splitting_meV": 0, "conduction_spin_splitting_coefficient_α_eV_Å": 0}, "ground_state": {"method": "r²SCAN", "program": "dft", "energy_above_hull_meV_per_atom": 0, "magnetic_order": "none"}, "notes_on_the_results": {"notes": ["Without the coupling, neither edge is a threefold level that lies clear of the other bands, so no split-off energy is given."]}, "run_times": {"this_property": ["r²SCAN+SOC single point with band energies (20 atoms, 30 k-points, with a search for the band edges over many further k-points): 24 s on 16 vCPUs (AMD EPYC)."]}}